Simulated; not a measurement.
{"formula": "Pb3GeBr8", "space_group": "R-3m", "property": "band gap", "method": {"name": "HSE06, without phonons or spin–orbit coupling, but for the values that name the coupling", "program": "dft", "known_error": "In our tests on 150 semiconductors to which it gave 1 to 4 eV, HSE06 missed the measured gap by 0.3 eV on average, and was up to about 1 eV too narrow in ionic ones."}, "notes": ["HSE06's band edges were sought on its k-mesh, at points where the ground state's bands lie at or near their edges, and where its own levels pointed to a narrower gap. So a place that symmetry doesn't fix is usually taken from those bands, and is only rough.", "The change that spin–orbit coupling makes to the gap is from HSE06 made self-consistent with it.", "In our tests on five halides of Tl or Pb, HSE06's gap with the coupling was 0.4 to 1.0 eV narrower than the measured one.", "Coordinates of k are in the reciprocal axes of the conventional cell."], "structure": {"cell": {"a": 4.279, "c": 76.1}, "sites": [["Pb", "3a", 0, 0, 0], ["Pb", "6c", 0, 0, 0.0853], ["Ge", "3b", 0, 0, 0.5], ["Br", "6c", 0, 0, 0.1859], ["Br", "6c", 0, 0, 0.271], ["Br", "6c", 0, 0, 0.3563], ["Br", "6c", 0, 0, 0.4415]], "relaxed_in": "r²SCAN+rVV10", "starting_structure": "a calculated one, made by putting other elements into a structure from the Materials Project or the Crystallography Open Database and relaxing it with the learned potential PET-OMat"}, "values": {"band_gap_eV": 2.72, "gap_type": "indirect", "valence_top_at": "near k = (0.33, 0.33, 0.71)", "conduction_bottom_at": "Γ", "least_direct_gap_eV": 2.87, "least_direct_gap_at": "Γ", "band_gap_with_spin_orbit_eV": 2.67, "least_direct_gap_with_spin_orbit_eV": 2.77}, "ground_state": {"method": "r²SCAN+rVV10", "program": "dft", "energy_above_hull_meV_per_atom": 49, "band_gap_eV": 2.15, "band_gap_with_spin_orbit_eV": 2.12, "magnetic_order": "none"}, "run_times": {"this_property": ["HSE06 single point with band energies, 2 runs (12 atoms): 10 s (16 k-points, bands at 1 k-point) and 30 s (49 k-points, bands at 2 k-points) on 16 vCPUs (Intel Xeon).", "HSE06+SOC single point with band energies (12 atoms, 16 k-points, bands at 1 k-point): 51 s on 32 vCPUs (Intel Xeon).", "Together these used 38 vCPU-minutes."]}}